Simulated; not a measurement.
{"formula": "SrSnO3", "space_group": "Imma", "property": "core-level shift in X-ray photoemission", "of": {"line": "Sr 3d", "reference": "strontium, in space group 225"}, "method": {"name": "r²SCAN without spin–orbit coupling, with a core electron taken out of one atom in a supercell of 80 atoms, and the valence electrons relaxed (ΔSCF). Our own script subtracts the reference crystal's result", "program": "VASP 6.6.1, with our DFT code and pydefect 0.10.1 for a charged supercell's images", "known_error": "In our tests on 16 lines of oxides with a gap, 11 shifts were 0.4 to 1.5 eV above the measured ones, by 1.1 on average, and the others, which were Ti's and those of the narrow-gap Bi₂O₂Se, were up to 0.8 below them."}, "notes": ["The hole leaves the supercell charged. The screening part includes a correction of +0.51 eV for its periodic images, with the electrons' permittivity of 3.9 to 4.0 that our DFT code gives in r²SCAN.", "Counted from the valence band's top, as the known error's measurements of such crystals are too, a shift tells as much of that top as of the atom's charge. Counted from the Fermi level, as most spectra are, the line would lie higher by up to that top's real distance from the conduction band. The top is r²SCAN's, whose error differs between kinds of state, so a small shift between two crystals with unlike tops may be the functional's.", "A positive shift is a higher binding energy than the reference's. The initial-state part is from the level's depth in the ground state, and the screening part is positive where the hole is screened less well than in the reference. Satellites, vibrations and surfaces are left out.", "The level's depth is from the crystal's own cell, and the screening part from two runs of the supercell with the same settings, with the hole and without. There the hole's atom is a species of its own, and the others may have softer PAW files.", "The reference was calculated at its measured structure.", "The remaining notes are on the crystal's structure and ground state.", "The gap in r²SCAN is typically 20 to 30% too narrow, by our tests."], "structure": {"cell": {"a": 5.717, "b": 8.051, "c": 5.763}, "sites": [["Sr", "4e", 0, 0.25, 0.4927], ["Sn", "4a", 0, 0, 0], ["O", "4e", 0, 0.25, 0.9268], ["O", "8g", 0.25, 0.0402, 0.25]], "relaxed_in": "r²SCAN", "starting_structure": "a calculated one from the Materials Project"}, "values": {"binding_energy_from_the_valence_band_top_eV": 131.2, "binding_energy_shift_eV": -3.0, "initial_state_part_eV": -4.75, "screening_part_eV": 1.75, "counted_from": "the valence band's top", "reference_counted_from": "the Fermi level"}, "ground_state": {"method": "r²SCAN", "program": "our DFT code", "energy_above_hull_meV_per_atom": 0, "magnetic_order": "none"}, "run_times": {"this_property": ["Our DFT code, r²SCAN DFPT permittivity and Born charges with their ground state (10 atoms, 5×5×5 k-mesh, 5×5×5 k-mesh for the density and further k-points of its own for the field's response): 13 s on 16 vCPUs (AMD EPYC).", "pydefect, image-charge correction: 2 s on 4 vCPUs (Intel Xeon).", "Its runs, timed or not, include those on its reference."]}}